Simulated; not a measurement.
{"formula": "Cs2Pr2ZrSe6", "space_group": "C2/m", "property": "electric field gradients and quadrupole couplings", "method": {"name": "r²SCAN+rVV10", "program": "our DFT code", "known_error": "In our tests on 74 crystals, 83 quadrupole couplings of various elements lay typically 10% from the measured ones, and within 25% four times in five, though small ones can be far off."}, "notes": ["The gradients are for atoms at rest. Vzz is the tensor's principal value of largest size. A coupling is the size of eQVzz/h, for the isotope's tabulated quadrupole moment Q (Stone, IAEA, INDC(NDS)-0833, 2021). A site's number counts its element's sites in the structure's order.", "Any hyperfine field from the 4f moments of Pr is left out.", "The remaining notes are on the crystal's structure and ground state.", "Pr is calculated as trivalent, with its 4f electrons held in the core, so their moment and levels are left out. Its PAW file is pslibrary's, regenerated with an added f projector that was set by agreement with VASP.", "The gap in r²SCAN+rVV10 is typically 20 to 30% too narrow, by our tests."], "caution": "Some of these results are doubtful; see the notes after them.", "structure": {"cell": {"a": 7.292, "b": 12.52, "c": 8.828, "beta": 106.73}, "sites": [["Cs", "4g", 0, 0.1728, 0], ["Pr", "4h", 0, 0.3333, 0.5], ["Zr", "2c", 0, 0, 0.5], ["Se", "4i", 0.2414, 0, 0.3145], ["Se", "8j", 0.2199, 0.1533, 0.687]], "relaxed_in": "r²SCAN+rVV10", "starting_structure": "a calculated one from the Alexandria database"}, "values": {"sites": {"Cs": {"Vzz_1e21_V_per_m2": -10.6, "asymmetry": 0.21, "Vzz_axis": "at 43° to its shortest bond (to Se)", "isotope": "133Cs", "quadrupole_coupling_size_MHz": 0.876, "highest_NQR_line_MHz": 0.187}, "Pr": {"Vzz_1e21_V_per_m2": null}, "Zr": {"Vzz_1e21_V_per_m2": -0.88, "asymmetry": 0.88, "isotope": "91Zr", "quadrupole_coupling_size_MHz": 3.72, "highest_NQR_line_MHz": 1.0}, "Se1": {"Vzz_1e21_V_per_m2": 3.34, "asymmetry": 0.04}, "Se2": {"Vzz_1e21_V_per_m2": 3.49, "asymmetry": 0.04}}}, "ground_state": {"method": "r²SCAN+rVV10", "program": "our DFT code", "energy_above_hull_meV_per_atom": 30, "magnetic_order_without_4f_moments": "none"}, "notes_on_the_results": {"notes": ["In 10²¹ V/m², Vzz comes out as +3.32 (asymmetry 0.10) at Pr. That isn't given as a value, since the 4f electrons are frozen as a round shell, which leaves out their own gradient.", "Where the asymmetry is near 1, Vzz's sign and axis say little."]}, "run_times": {"this_property": ["Our DFT code, r²SCAN+rVV10 single point with electric field gradients (11 atoms, 100 k-points): 20 s on 16 vCPUs (Intel Xeon)."]}}